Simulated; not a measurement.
{"formula": "Hg2HfCl5", "space_group": "P-1", "property": "optical response and colour of a metal", "method": {"name": "r²SCAN+rVV10", "program": "dft", "known_error": "In our tests on 21 metals, its reflectance near 633 nm missed the measured one by 4 percentage points in the median, but by 19 to 28 in copper, TiN and AuAl₂, and in an earlier test by 38 in VN."}, "notes": ["The spectrum is that of independent particles, without local fields or spin–orbit coupling. The free electrons' damping isn't calculated, but taken as 0.1 eV. The transitions between bands are smeared by 0.1 eV, and their lifetimes, which would smooth peaks and dips, are left out.", "A reflectance is a flat surface's at normal incidence, and the colour is that of its mirror reflection in daylight. They and ε are means over polarisations. The film is free-standing and has that mean ε, and the sunlight is AM1.5G. The sphere is far smaller than the wavelength, and a value for a range is a mean over photon energy. The dip is the lowest clear local minimum from 390 to 750 nm, and its place is only rough.", "The lowest plasmon is taken as the first energy at which ε₁ rises through zero with an ε₂ under 2, or under 5 if that zero is sharp. The strongest peak of energy loss can lie far higher."], "caution": "Some of these results are doubtful; see the notes after them.", "values": {"unscreened_plasma_energy_of_free_electrons_eV": 2.43, "least_unscreened_plasma_energy_over_polarisations_eV": 0.15, "polarisation_of_plasmon_and_onset": "in the direction in which the crystal conducts best", "lowest_plasmon_eV": 1.85, "interband_onset_eV": 2.29, "width_of_clear_window_above_plasmon_eV": 0.44, "reflectance_percent": {"450 nm": 14, "550 nm": 12, "633 nm": 12, "650 nm": 13}, "permittivity_at_633_nm": {"ε1": 3.8, "ε2": 0.35}, "dip_in_reflectance": {"wavelength_nm": 580, "reflectance_percent": 12}, "interband_ε2": {"0.5 eV": 0.0, "0.75 eV": 0.0, "1 eV": 0.0, "1.25 eV": 0.0, "1.5 eV": 0.0, "2 eV": 0.34, "3 eV": 1.3, "5 eV": 5.4}, "colour_CIELAB": {"L*": 42, "a*": 1, "b*": -3, "C*": 4}, "sunlight_absorbed_by_an_opaque_piece_percent": 73, "daylight_through_a_10_nm_film_percent": 90, "width_of_hyperbolic_range_eV": 1.5, "absorption_of_a_small_sphere_in_water_um2_per_um3": {"400 to 700 nm": 4.8, "700 to 1350 nm": 15}, "mean_interband_ε2_from_800_to_2500_nm": 0.0}, "structure": {"cell": {"a": 5.072, "b": 6.236, "c": 8.254, "alpha": 97.87, "beta": 104.19, "gamma": 113.93}, "sites": [["Hg", "2i", 0.255, 0.4768, 0.5473], ["Hf", "1a", 0, 0, 0], ["Cl", "1d", 0.5, 0, 0], ["Cl", "2i", 0.0895, 0.9427, 0.2907], ["Cl", "2i", 0.266, 0.4334, 0.1244]], "relaxed_in": "r²SCAN+rVV10", "starting_structure": "a calculated one from the Alexandria database"}, "ground_state": {"method": "r²SCAN+rVV10", "program": "dft", "energy_above_hull_meV_per_atom": 82, "magnetic_order": "none"}, "notes_on_the_results": {"notes": ["The free electrons' plasma energy is 2.43 eV (4.2 along a, 0.6 at 38° from c and 0.2 at 31° from b). The plasmon is given for light polarised in the direction in which the crystal conducts best. With the transitions between bands, the lowest plasmon lies at 1.85 eV, where that polarisation's ε₁ rises through zero and ε₂, with the free electrons' part, is 0.51.", "Up to 8 eV, the mean ε₂ of the transitions between bands has local peaks of 1.8 at 3.4 eV and 5.6 at 4.9 eV. For light polarised in the direction in which the crystal conducts best, the ε₂ of the transitions between bands first reaches 1 at 2.29 eV. It stays under 1 from the plasmon up to 2.29 eV, which is a clear window of 0.44 eV.", "At 633 nm, by axis, ε is 0.52 + 0.75i at 7° from a, 4.9 + 0.07i at 24° from b and 5.8 + 0.25i nearly perpendicular to the ab plane. Depending on the polarisation, the reflectance runs from 6 to 17%, a contrast of 11 points.", "Between 0.5 and 5 eV, a small sphere of it in water absorbs with its most prominent peak at 1.47 eV, where its cross-section for each volume is 97 μm² per μm³ and ε is −3.5 + 0.54i for the polarisation that absorbs most. The sphere's plasmon needs ε₁ near −3.5 and a small ε₂.", "From 0.3 eV, the lowest energy that is looked at, to 1.80 eV the crystal is hyperbolic: ε₁ is negative for one polarisation and positive for another, and in both larger in size than ε₂. The loss matters least at 1.14 eV, where ε is −9.0 + 1.2i along a and 4.5 + 0.01i nearly perpendicular to the ac plane. Its upper end is set by the negative ε₁, and just beyond it ε is −0.36 + 0.42i at 5° from a.", "Local fields would change ε most for light polarised perpendicular to its layers. Its free electrons move almost only along one direction. Such a metal often opens a gap by a Peierls distortion, which needs a larger cell or less symmetry than the relaxation allows.", "The remaining notes are on the crystal's structure and ground state.", "The crystal's relaxation began in space group P1 with 8 atoms in the primitive cell, and ended within 0.03 Å of the higher symmetry of space group P-1."]}, "run_times": {"this_property": ["r²SCAN+rVV10 single point with independent-particle optics (8 atoms, 315 k-points, 117 bands, k·p interpolation between the k-points): 93 s on 16 vCPUs (Intel Xeon)."]}}